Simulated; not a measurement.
{"formula": "Ba3Ho2Cu2PtO10", "space_group": "C2/m", "property": "lattice thermal conductivity", "of": {"temperature_K": 600}, "method": {"name": "the phonons' Boltzmann equation with three-phonon, four-phonon and isotope scattering but none by spins, and wave-like tunnelling between branches, on forces from r²SCAN", "program": "Our DFT code, phono3py 4.13 and FourPhonon 1.3, with our own scripts for the force constants", "known_error": "In our test of r²SCAN near 300 K on 7 crystals with such strongly damped phonons, it was typically a factor of 1.4 from the measured value, and mostly too low. None of those was a metal or a magnet, or held hydrogen."}, "notes": ["The crystal is taken as perfectly ordered, and any mixing of its elements on one kind of site, as in a solid solution, would usually lower the conductivity, and greatly if their masses differ widely.", "The conductivity is a mean over directions, for the perfect lattice as it is at 0 K, whether or not that survives to this temperature.", "The force constants were fitted to the forces in 78 randomly displaced supercells, with Born charges found by perturbation theory in our DFT code with PBEsol+U, on the crystal as relaxed in that, with a U of 7 eV on Cu.", "The forces are those of the antiferromagnetic state that was calculated, at 0 K. Heat that the spins carry is left out, and so is their scattering of phonons. That scattering would lower the lattice's part, above all where the spins are disordered. In our test at 300 K, MnF₂, MnO and MnTe, and NiO and Fe₂O₃ with a U, came out at 0.7 to 1.4 times their measured conductivities, but Cr₂O₃ at 3.4 times.", "The strongest bonds set the cubic forces' share, which says little of a loosely held atom.", "The carriers' medians are weighted by the heat that each mode carries, and that of the free path needn't be the product of the other two. These medians follow whichever modes still carry the heat, so more scattering can raise them.", "Branches are counted from the lowest at each wavevector.", "The phonons' mesh has 378 wavevectors, and a listed mode's share of the heat is that of all its equivalent wavevectors together. The modes nearest Γ also stand for the longer waves that the mesh misses, so their shares, and those of the lowest frequencies, depend on the mesh.", "Tunnelling between branches is in the conductivity, and is left out of the shares of the heat and of the medians.", "The 4f levels of Ho, which scatter phonons and hold heat in a real crystal, are left out.", "An element's sites are numbered in the order in which the structure lists them.", "The heat capacity and the diffusivity too are the vibrations' alone.", "Wavevectors q are in the reciprocal axes of the conventional cell.", "Our tests of these vibrations against measurement had no crystal with a partly filled 4f shell in the core.", "The values leave out spin–orbit coupling.", "The remaining notes are on the crystal's structure and ground state.", "Ho is calculated as trivalent, with its 4f electrons held in the core, so their moment and levels are left out. Its PAW file is pslibrary's, regenerated with an added f projector that was set by agreement with VASP.", "The ground state's values with spin–orbit coupling are our DFT code's without it, plus the changes that VASP finds in r²SCAN, since our DFT code can't add it with our PAW files that hold 4f electrons in the core.", "r²SCAN can choose the wrong magnetic order, or give one to a crystal that really has none."], "caution": "Some of these results are doubtful; see the notes after them.", "values": {"conductivity_W_per_m_K": 2.0, "conductivity_by_axis_W_per_m_K": {"a": 2.0, "b": 2.2, "c": 2.0}, "principal_conductivities_W_per_m_K": [1.7, 2.2, 2.2], "isotopically_pure_conductivity_W_per_m_K": 2.0, "conductivity_in_100_nm_grains_W_per_m_K": 1.7, "conductivity_by_axis_within_one_100_nm_grain_W_per_m_K": {"a": 1.7, "b": 1.9, "c": 1.7}, "frequency_below_which_heat_is_carried_in_100_nm_grains_cm-1": {"50%": 56, "90%": 296}, "percent_of_heat_by_the_lowest_three_branches_in_100_nm_grains": 58, "lattice_thermal_diffusivity_mm2_per_s": 0.74, "isochoric_heat_capacity_MJ_per_m3_K": 2.76, "heat_carriers": {"median_free_path_nm": 14, "median_speed_km_per_s": 2.3, "median_lifetime_ps": 5.3, "percent_of_heat_capacity_that_carries_half_the_heat": 0.62}, "frequency_below_which_heat_is_carried_cm-1": {"50%": 48, "90%": 193}, "percent_of_heat_by_frequency_cm-1": {"0 to 50": 52, "50 to 100": 25, "100 to 150": 10, "150 to 200": 3, "200 to 250": 1, "250 to 300": 1, "300 to 350": 2, "350 to 400": 1, "over 400": 5}, "percent_of_heat_by_branch": {"1": 20, "2": 26, "3": 20, "4": 4, "5": 3, "6": 2, "7 to 54": 25}, "modes_that_carry_the_most_heat": [{"branch": 3, "at": "q = (0, 1/9, 0)", "equivalent_wavevectors": 2, "frequency_cm-1": 33, "speed_km_per_s": 5.0, "lifetime_ps": 19, "percent_of_heat": 3.8}, {"branch": 3, "at": "q = (0, 0, 1/7)", "equivalent_wavevectors": 2, "frequency_cm-1": 30, "speed_km_per_s": 4.3, "lifetime_ps": 22, "percent_of_heat": 3.5}, {"branch": 3, "at": "q = (0, 1/9, 1/7)", "equivalent_wavevectors": 4, "frequency_cm-1": 43, "speed_km_per_s": 4.5, "lifetime_ps": 9.7, "percent_of_heat": 3.0}, {"branch": 2, "at": "q = (0, 0, 1/7)", "equivalent_wavevectors": 2, "frequency_cm-1": 19, "speed_km_per_s": 3.0, "lifetime_ps": 37, "percent_of_heat": 2.8}, {"branch": 2, "at": "q = (0, 1/9, 1/7)", "equivalent_wavevectors": 4, "frequency_cm-1": 26, "speed_km_per_s": 2.7, "lifetime_ps": 22, "percent_of_heat": 2.4}, {"branch": 3, "at": "q = (1/3, 0, 0)", "equivalent_wavevectors": 2, "frequency_cm-1": 48, "speed_km_per_s": 4.9, "lifetime_ps": 7.8, "percent_of_heat": 2.2}, {"branch": 1, "at": "q = (0, 1/9, 1/7)", "equivalent_wavevectors": 4, "frequency_cm-1": 24, "speed_km_per_s": 2.7, "lifetime_ps": 18, "percent_of_heat": 2.1}, {"branch": 2, "at": "q = (1/3, 1/9, −1/7)", "equivalent_wavevectors": 4, "frequency_cm-1": 35, "speed_km_per_s": 3.1, "lifetime_ps": 12, "percent_of_heat": 2.0}], "heat_capacity_weighted_anharmonic_linewidth_percent_of_frequency": 4.8, "cubic_forces_at_classical_thermal_displacements_percent_of_harmonic": 22, "four_phonon_percent_of_heat_carrying_phonons_scattering": 12, "tunnelling_percent_of_conductivity": 22}, "structure": {"cell": {"a": 12.441, "b": 5.807, "c": 7.375, "beta": 105.6}, "sites": [["Ba", "2a", 0, 0, 0], ["Ba", "4i", 0.1525, 0, 0.538], ["Ho", "4i", 0.311, 0, 0.1259], ["Cu", "4i", 0.4101, 0, 0.7995], ["Pt", "2d", 0, 0.5, 0.5], ["O", "4i", 0.333, 0, 0.4508], ["O", "8j", 0.0179, 0.2806, 0.7198], ["O", "8j", 0.1836, 0.2712, 0.1269]], "relaxed_in": "r²SCAN", "starting_structure": "a calculated one from the Materials Project"}, "ground_state": {"method": "r²SCAN", "program": "our DFT code", "energy_above_hull_meV_per_atom": 0, "magnetic_order_without_4f_moments": "antiferromagnetic"}, "notes_on_the_results": {"notes": ["The direction of the lowest principal value lies 31° from the normal to b and c.", "The conductivity would be 12% higher without four-phonon scattering, and unchanged in the relaxation-time approximation.", "Our own correction for the longest sound waves, which phono3py's mesh samples poorly, gives 12% of the conductivity.", "The grains' walls are taken to scatter every phonon. The conductivity in grains includes 0.45 W/(m K) of tunnelling, which was calculated again with the walls' scattering added to the modes' widths. The values by axis within one grain include tunnelling.", "Tunnelling isn't calculated again for the mean values without four-phonon scattering and with one isotope of each element, but is held at 0.45 W/(m K).", "By the fitted force constants, the lowest optical mode at Γ is 67 cm⁻¹, moving the atoms mostly along c, with 99% of its kinetic energy on Ba (99% on Ba2); and the lowest mode of the waves that double the cell, at q = (1, 0, 1/2), is 53 cm⁻¹, with 48% of its kinetic energy on Ba (48% on Ba2), 28% on Ho, 13% on Pt and 10% on O. A mode can be low because its atoms are heavy, so these shares needn't show which atom is held most loosely.", "At 600 K its phonons are strongly damped. Heat then also shifts their frequencies, which is left out, and can change the value by a third or more.", "A separate calculation of its harmonic spectrum, by frozen waves, found no imaginary mode at its own wavevectors.", "The remaining notes are on the crystal's structure and ground state.", "Without a U, the gap in r²SCAN of a compound with moments on an open d shell can be several times too narrow."]}, "run_times": {"this_property": ["Drawing of randomly displaced supercells: 2 s on 4 vCPUs (AMD EPYC).", "Our DFT code, r²SCAN single point, 82 runs (spin-polarised): from 16 s (54 atoms, 2×2×2 k-mesh) to 75 s (90 atoms, 12 k-points) on 16 vCPUs, summing to 54 min.", "Our DFT code, PBEsol+U single point, 4 runs (18 atoms, spin-polarised): from 33 s to 45 s (both of those: 30 k-points, light settings) on 4 vCPUs, summing to 2.7 min.", "Our DFT code, PBEsol+U single point (18 atoms, 180 k-points, spin-polarised): 46 s on 16 vCPUs (AMD EPYC).", "Our DFT code, PBEsol+U search for the lowest filling of the orbitals, 2 runs (18 atoms, 15 k-points, spin-polarised, light settings): 20 to 22 s each on 4 vCPUs.", "Our DFT code, PBEsol+U relaxation (18 atoms, 36 k-points, spin-polarised, 8 steps): 88 s on 16 vCPUs (AMD EPYC).", "Our DFT code, PBEsol+U single point with band energies, 2 runs (18 atoms, 180 k-points, spin-polarised): 59 s (bands at 30 k-points) and 79 s (bands at 107 k-points) on 16 vCPUs (AMD EPYC).", "Our DFT code, PBEsol+U DFPT permittivity and Born charges with their ground state (18 atoms, 96 k-points, 384-point k-mesh for the field's response in a reduced basis, spin-polarised): 8.2 min on 16 vCPUs (AMD EPYC).", "phono3py and FourPhonon, phonon Boltzmann transport with three-phonon scattering and randomly sampled four-phonon processes, after a fit of force constants to given forces (18 atoms, 378 three-phonon q-points): 6.4 min on 16 vCPUs (AMD EPYC).", "Together these used 20 vCPU-hours."]}}